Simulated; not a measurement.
{"formula": "ScMoMn4", "space_group": "F-43m", "property": "magnetic moments under pressure", "method": {"name": "r²SCAN, from cells of slightly less and more volume with the shape and atoms relaxed, at 0 K", "program": "dft", "known_error": "In our tests of r²SCAN on three strongly magnetic metals, the net moment's fall with pressure was within 12% of the measured one in two of them, but three times too small in YFe₂, and in 29 crystals whose d ln m/d ln V was 1 or more, another meta-GGA found no magnetic order in half, and typically differed by a factor of two in the rest."}, "notes": ["r²SCAN can give V, Cr or Mn moments that are too large, or that the real metal lacks, and may then make it far too soft. In one test, on ten metals in which a third or more of the atoms were of those elements and had at least 1 μB, three bulk moduli were 24 to 43% below the measured ones, and the rest within 18%.", "The remaining notes are on the crystal's structure and ground state.", "r²SCAN can give a metal moments that are too large, or that the real one lacks, and can choose the wrong order.", "r²SCAN's large moments on Mn made several metals' volumes over 5% too large in our tests."], "caution": "The crystal's structure or ground state is in some doubt; see the notes after the results.", "values": {"log_moment_slope_with_log_volume": 1.3, "hydrostatic_bulk_modulus_GPa": 88.6}, "structure": {"cell": {"a": 7.124}, "sites": [["Sc", "4a", 0, 0, 0], ["Mo", "4c", 0.25, 0.25, 0.25], ["Mn", "16e", 0.6248, 0.6248, 0.6248]], "relaxed_in": "r²SCAN", "starting_structure": "a calculated one from the Alexandria database"}, "ground_state": {"method": "r²SCAN", "program": "dft", "energy_above_hull_meV_per_atom": 118, "magnetic_order": "antiferromagnetic"}, "notes_on_the_results": {"notes": ["With 2% less and more volume (steps of 0.02 in ln V), and the shape and atoms relaxed, in the same magnetic order, the pressure changes by +1.83 and −1.72 GPa, which is a bulk modulus of 88.6 GPa.", "The integral of the spin density's size, which is 2.44 μB per atom, changes by −2.68% when squeezed and by +2.52% when stretched, so d ln m/d ln V is 1.30.", "The remaining notes are on the crystal's structure and ground state.", "In its magnetic order, a distortion strains the crystal by up to 1.4% and shifts atoms by up to 0.04 Å, which is averaged out in the structure that is given."]}, "run_times": {"this_property": ["r²SCAN relaxation in a fixed cell, 6 runs (12 atoms, 500 k-points, spin-polarised): from 23 s (1 step) to 2.0 min (3 steps) on 16 vCPUs, summing to 8.0 min."]}}